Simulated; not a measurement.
{"series": "Wet etching by NH₃, with 3 further water molecules: Si–OSiH₃, with OH or F on the centre", "what_changes": "the number of F groups on the centre", "about": "These values are gathered from the members' own records, and the series may have further members that aren't given here. A pair of members is compared in the methods that have both. The methods disagree on it if two put it in opposite orders, each by more than any stated margin, and it's otherwise too close to tell if one is within that margin. Signs are counted likewise. A percentage is null where the mean size is within the margin. Agreement between methods doesn't show that they're right.", "quantities": [{"quantity": "the free-energy barrier at 25 °C, in kJ/mol, as the largest rise from the separate reactants, their complex or an intermediate", "methods_and_checks": ["Each cluster is a free molecule, whose name gives the bond that breaks after a dash, or as atoms 1 and 2 of its SMILES, and one step's rate isn't a film's etch rate. The functionals' values are def2-TZVPD single points by PySCF 2.15.1, in SMD water unless another continuum is named, on B3LYP-D4's structures, which a learned potential proposed, and with B3LYP-D4's vibrations. Any CCSD(T) is Psi4 1.11's DLPNO, with MP2's correction to the basis limit and ωB97M-V's solvation. The separate reactants are the cluster alone, and the etchant with its waters, each at 1 mol/L but for water, which is pure. Every method's barrier is along the path whose top is the lowest found by ωB97M-V, though it may start from a minimum beside that path, and every method's highest free energy is on that same path, which needn't be the lowest by the other methods. These calculations missed their check against measurements. ωB97M-V's barriers are 13 kJ/mol (17%) off on average for molecules in water, and order 49 of 53 clearly different pairs rightly, but its differences are about as far off as the measured ones are large. Against films' etch rates it's 27 kJ/mol (30%) off for Si, Ge and their compounds, and 44 (54%) too low for metals' oxides. It orders only 24 of 35 clear pairs of films rightly, and wrongly makes nitride faster than silica in dilute HF, and Ge slower than Si in H₂O₂."], "members": [{"member": "Si(OH)₃–OSiH₃", "note": "Associative.", "ωB97M-V": 114.7, "PBE0-D3(BJ)": 107.9, "r²SCAN-D4": 101.4, "LC-ωPBE-D3(BJ)": 115.3, "CCSD(T)": 124.9, "ωB97M-V in C-PCM": 115.0}, {"member": "Si(OH)₂F–OSiH₃", "note": "Associative.", "ωB97M-V": 92.6, "PBE0-D3(BJ)": 91.9, "r²SCAN-D4": 83.3, "LC-ωPBE-D3(BJ)": 88.5, "CCSD(T)": 110.3, "ωB97M-V in C-PCM": 101.1}, {"member": "Si(OH)F₂–OSiH₃", "note": "Associative.", "ωB97M-V": 78.0, "PBE0-D3(BJ)": 75.0, "r²SCAN-D4": 69.4, "LC-ωPBE-D3(BJ)": 73.5, "CCSD(T)": 87.3, "ωB97M-V in C-PCM": 83.8}, {"member": "SiF₃–OSiH₃", "note": "Associative. Its record lists a doubt.", "ωB97M-V": 35.2, "PBE0-D3(BJ)": 42.6, "r²SCAN-D4": 36.5, "LC-ωPBE-D3(BJ)": 37.0, "CCSD(T)": 43.8, "ωB97M-V in C-PCM": 37.2}], "agreement": {"margin": 4.0, "all methods": {"on_each_member's_sign": {"agree": 4, "disagree": 0}, "on_each_pair's_order": {"agree": 6, "disagree": 0}}, "PBE0-D3(BJ) against ωB97M-V": {"on_each_member's_sign": {"agree": 4, "disagree": 0}, "on_each_pair's_order": {"agree": 6, "disagree": 0}, "mean_difference": -0.775, "mean_absolute_difference_as_percent_of_the_mean_size": 5.6, "mean_absolute_difference_in_changes_between_members_as_percent_of_their_mean_size": 17.7}, "r²SCAN-D4 against ωB97M-V": {"on_each_member's_sign": {"agree": 4, "disagree": 0}, "on_each_pair's_order": {"agree": 6, "disagree": 0}, "mean_difference": -7.47, "mean_absolute_difference_as_percent_of_the_mean_size": 10.1, "mean_absolute_difference_in_changes_between_members_as_percent_of_their_mean_size": 17.6}, "LC-ωPBE-D3(BJ) against ωB97M-V": {"on_each_member's_sign": {"agree": 4, "disagree": 0}, "on_each_pair's_order": {"agree": 6, "disagree": 0}, "mean_difference": -1.55, "mean_absolute_difference_as_percent_of_the_mean_size": 3.4, "mean_absolute_difference_in_changes_between_members_as_percent_of_their_mean_size": 9.3}, "CCSD(T) against ωB97M-V": {"on_each_member's_sign": {"agree": 4, "disagree": 0}, "on_each_pair's_order": {"agree": 6, "disagree": 0}, "mean_difference": 11.4, "mean_absolute_difference_as_percent_of_the_mean_size": 14.3, "mean_absolute_difference_in_changes_between_members_as_percent_of_their_mean_size": 11.1}, "ωB97M-V in C-PCM against ωB97M-V": {"on_each_member's_sign": {"agree": 4, "disagree": 0}, "on_each_pair's_order": {"agree": 6, "disagree": 0}, "mean_difference": 4.15, "mean_absolute_difference_as_percent_of_the_mean_size": 5.2, "mean_absolute_difference_in_changes_between_members_as_percent_of_their_mean_size": 11.2}}}, {"quantity": "the path's highest free energy above the separate reactants at 25 °C, in kJ/mol", "methods_and_checks": ["Each cluster is a free molecule, whose name gives the bond that breaks after a dash, or as atoms 1 and 2 of its SMILES, and one step's rate isn't a film's etch rate. The functionals' values are def2-TZVPD single points by PySCF 2.15.1, in SMD water unless another continuum is named, on B3LYP-D4's structures, which a learned potential proposed, and with B3LYP-D4's vibrations. Any CCSD(T) is Psi4 1.11's DLPNO, with MP2's correction to the basis limit and ωB97M-V's solvation. The separate reactants are the cluster alone, and the etchant with its waters, each at 1 mol/L but for water, which is pure. Every method's barrier is along the path whose top is the lowest found by ωB97M-V, though it may start from a minimum beside that path, and every method's highest free energy is on that same path, which needn't be the lowest by the other methods. These calculations missed their check against measurements. ωB97M-V's barriers are 13 kJ/mol (17%) off on average for molecules in water, and order 49 of 53 clearly different pairs rightly, but its differences are about as far off as the measured ones are large. Against films' etch rates it's 27 kJ/mol (30%) off for Si, Ge and their compounds, and 44 (54%) too low for metals' oxides. It orders only 24 of 35 clear pairs of films rightly, and wrongly makes nitride faster than silica in dilute HF, and Ge slower than Si in H₂O₂."], "members": [{"member": "Si(OH)₃–OSiH₃", "ωB97M-V": 114.7, "PBE0-D3(BJ)": 107.9, "r²SCAN-D4": 101.4, "LC-ωPBE-D3(BJ)": 115.3, "CCSD(T)": 124.9, "ωB97M-V in C-PCM": 115.0}, {"member": "Si(OH)₂F–OSiH₃", "ωB97M-V": 92.6, "PBE0-D3(BJ)": 91.9, "r²SCAN-D4": 83.3, "LC-ωPBE-D3(BJ)": 88.5, "CCSD(T)": 110.3, "ωB97M-V in C-PCM": 101.1}, {"member": "Si(OH)F₂–OSiH₃", "ωB97M-V": 56.3, "PBE0-D3(BJ)": 55.9, "r²SCAN-D4": 43.5, "LC-ωPBE-D3(BJ)": 50.7, "CCSD(T)": 74.6, "ωB97M-V in C-PCM": 64.5}, {"member": "SiF₃–OSiH₃", "ωB97M-V": 33.9, "PBE0-D3(BJ)": 42.6, "r²SCAN-D4": 35.0, "LC-ωPBE-D3(BJ)": 36.6, "CCSD(T)": 43.8, "ωB97M-V in C-PCM": 37.2}], "agreement": {"margin": 4.0, "all methods": {"on_each_member's_sign": {"agree": 4, "disagree": 0}, "on_each_pair's_order": {"agree": 6, "disagree": 0}}, "PBE0-D3(BJ) against ωB97M-V": {"on_each_member's_sign": {"agree": 4, "disagree": 0}, "on_each_pair's_order": {"agree": 6, "disagree": 0}, "mean_difference": 0.2, "mean_absolute_difference_as_percent_of_the_mean_size": 5.6, "mean_absolute_difference_in_changes_between_members_as_percent_of_their_mean_size": 16.8}, "r²SCAN-D4 against ωB97M-V": {"on_each_member's_sign": {"agree": 4, "disagree": 0}, "on_each_pair's_order": {"agree": 6, "disagree": 0}, "mean_difference": -8.57, "mean_absolute_difference_as_percent_of_the_mean_size": 12.3, "mean_absolute_difference_in_changes_between_members_as_percent_of_their_mean_size": 16.8}, "LC-ωPBE-D3(BJ) against ωB97M-V": {"on_each_member's_sign": {"agree": 4, "disagree": 0}, "on_each_pair's_order": {"agree": 6, "disagree": 0}, "mean_difference": -1.6, "mean_absolute_difference_as_percent_of_the_mean_size": 4.4, "mean_absolute_difference_in_changes_between_members_as_percent_of_their_mean_size": 10.6}, "CCSD(T) against ωB97M-V": {"on_each_member's_sign": {"agree": 4, "disagree": 0}, "on_each_pair's_order": {"agree": 6, "disagree": 0}, "mean_difference": 14.0, "mean_absolute_difference_as_percent_of_the_mean_size": 18.9, "mean_absolute_difference_in_changes_between_members_as_percent_of_their_mean_size": 11.7}, "ωB97M-V in C-PCM against ωB97M-V": {"on_each_member's_sign": {"agree": 4, "disagree": 0}, "on_each_pair's_order": {"agree": 6, "disagree": 0}, "mean_difference": 5.08, "mean_absolute_difference_as_percent_of_the_mean_size": 6.8, "mean_absolute_difference_in_changes_between_members_as_percent_of_their_mean_size": 10.6}}}, {"quantity": "the free energy of the whole reaction with the neutral reagent, between separate molecules with no explicit water at 25 °C, in kJ/mol", "methods_and_checks": ["Each cluster is a free molecule, whose name gives the bond that breaks after a dash, or as atoms 1 and 2 of its SMILES, and one step's rate isn't a film's etch rate. The functionals' values are def2-TZVPD single points by PySCF 2.15.1, in SMD water unless another continuum is named, on B3LYP-D4's structures, which a learned potential proposed, and with B3LYP-D4's vibrations. Any CCSD(T) is Psi4 1.11's DLPNO, with MP2's correction to the basis limit and ωB97M-V's solvation. The separate reactants are the cluster alone, and the etchant with its waters, each at 1 mol/L but for water, which is pure.", "Against eight measured equilibria, ωB97M-V's net reactions are 28 kJ/mol (109%) too favourable for the four in which HF replaces a borate's OH, and 6 (47%) off on average for the rest."], "members": [{"member": "Si(OH)₃–OSiH₃", "ωB97M-V": 49.1, "PBE0-D3(BJ)": 47.3, "r²SCAN-D4": 51.2, "LC-ωPBE-D3(BJ)": 47.7, "CCSD(T)": 52.0, "ωB97M-V in C-PCM": 55.4}, {"member": "Si(OH)₂F–OSiH₃", "ωB97M-V": 43.8, "PBE0-D3(BJ)": 42.1, "r²SCAN-D4": 46.0, "LC-ωPBE-D3(BJ)": 42.0, "CCSD(T)": 47.7, "ωB97M-V in C-PCM": 50.4}, {"member": "Si(OH)F₂–OSiH₃", "ωB97M-V": 37.9, "PBE0-D3(BJ)": 36.2, "r²SCAN-D4": 40.1, "LC-ωPBE-D3(BJ)": 36.0, "CCSD(T)": 42.2, "ωB97M-V in C-PCM": 44.7}, {"member": "SiF₃–OSiH₃", "ωB97M-V": 32.6, "PBE0-D3(BJ)": 31.0, "r²SCAN-D4": 34.7, "LC-ωPBE-D3(BJ)": 30.8, "CCSD(T)": 37.2, "ωB97M-V in C-PCM": 39.7}], "agreement": {"margin": 4.0, "all methods": {"on_each_member's_sign": {"agree": 4, "disagree": 0}, "on_each_pair's_order": {"agree": 6, "disagree": 0}}, "PBE0-D3(BJ) against ωB97M-V": {"on_each_member's_sign": {"agree": 4, "disagree": 0}, "on_each_pair's_order": {"agree": 6, "disagree": 0}, "mean_difference": -1.7, "mean_absolute_difference_as_percent_of_the_mean_size": 4.2, "mean_absolute_difference_in_changes_between_members_as_percent_of_their_mean_size": 1.1}, "r²SCAN-D4 against ωB97M-V": {"on_each_member's_sign": {"agree": 4, "disagree": 0}, "on_each_pair's_order": {"agree": 6, "disagree": 0}, "mean_difference": 2.15, "mean_absolute_difference_as_percent_of_the_mean_size": 5.3, "mean_absolute_difference_in_changes_between_members_as_percent_of_their_mean_size": 0.7}, "LC-ωPBE-D3(BJ) against ωB97M-V": {"on_each_member's_sign": {"agree": 4, "disagree": 0}, "on_each_pair's_order": {"agree": 6, "disagree": 0}, "mean_difference": -1.72, "mean_absolute_difference_as_percent_of_the_mean_size": 4.2, "mean_absolute_difference_in_changes_between_members_as_percent_of_their_mean_size": 2.7}, "CCSD(T) against ωB97M-V": {"on_each_member's_sign": {"agree": 4, "disagree": 0}, "on_each_pair's_order": {"agree": 6, "disagree": 0}, "mean_difference": 3.93, "mean_absolute_difference_as_percent_of_the_mean_size": 9.6, "mean_absolute_difference_in_changes_between_members_as_percent_of_their_mean_size": 9.9}, "ωB97M-V in C-PCM against ωB97M-V": {"on_each_member's_sign": {"agree": 4, "disagree": 0}, "on_each_pair's_order": {"agree": 6, "disagree": 0}, "mean_difference": 6.7, "mean_absolute_difference_as_percent_of_the_mean_size": 16.4, "mean_absolute_difference_in_changes_between_members_as_percent_of_their_mean_size": 4.7}}}]}